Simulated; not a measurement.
{"formula": "C7H4AsF7N4S3", "space_group": "P-1", "property": "band gap", "method": {"name": "HSE06, without phonons or spin–orbit coupling, but for the values that name the coupling", "program": "dft", "known_error": ""}, "notes": ["Coordinates of k are in the reciprocal axes of the conventional cell."], "structure": {"cell": {"a": 6.479, "b": 7.763, "c": 14.134, "alpha": 81.27, "beta": 84.83, "gamma": 67.06}, "sites": [["C", "2i", -0.0029, 0.2491, 0.0485], ["C", "2i", 0.0175, 0.7675, 0.0465], ["C", "2i", 0.1592, 0.2309, 0.8898], ["C", "2i", 0.186, 0.2599, 0.0834], ["C", "2i", 0.2092, 0.2684, 0.185], ["C", "2i", 0.3484, 0.2451, 0.9218], ["C", "2i", 0.3621, 0.257, 0.0175], ["H", "2i", 0.1486, 0.2181, 0.8153], ["H", "2i", 0.1647, 0.7808, 0.0697], ["H", "2i", 0.485, 0.2449, 0.8718], ["H", "2i", 0.5096, 0.2649, 0.0436], ["As", "2i", 0.2506, 0.7747, 0.3288], ["N", "2i", 0.0232, 0.3467, 0.2364], ["N", "2i", 0.0684, 0.3498, 0.4268], ["N", "2i", 0.4189, 0.1978, 0.2135], ["N", "2i", 0.4877, 0.8201, 0.5995], ["S", "2i", 0.0759, 0.6022, 0.6637], ["S", "2i", 0.3057, 0.2617, 0.4705], ["S", "2i", 0.415, 0.8542, 0.7066], ["F", "2i", 0.0167, 0.2247, 0.6429], ["F", "2i", 0.1567, 0.9089, 0.2196], ["F", "2i", 0.175, 0.7531, 0.8915], ["F", "2i", 0.1803, 0.9806, 0.3809], ["F", "2i", 0.3207, 0.5689, 0.2757], ["F", "2i", 0.3455, 0.6404, 0.4373], ["F", "2i", 0.4828, 0.225, 0.7005]], "relaxed_in": "r²SCAN+rVV10", "starting_structure": "a measured one from the Crystallography Open Database"}, "values": {"band_gap_eV": 2.43, "gap_type": "indirect", "valence_top_at": "zone-boundary point k = (0, 0.5, 0)", "conduction_bottom_at": "Γ", "least_direct_gap_eV": 2.49, "least_direct_gap_at": "zone-boundary point k = (0, 0.5, 0.5)", "band_gap_with_spin_orbit_eV": 2.43}, "ground_state": {"method": "r²SCAN+rVV10", "program": "dft", "energy_above_hull_meV_per_atom": 282, "band_gap_eV": 1.8, "magnetic_order": "none"}, "notes_on_the_results": {"notes": ["Spin–orbit coupling doesn't change the gap in r²SCAN on this structure, and so is taken not to change HSE06's."]}, "run_times": {"this_property": ["HSE06 single point with band energies (52 atoms, 18 k-points, bands at 6 k-points): 33 s on 32 vCPUs (Intel Xeon).", "r²SCAN single point, 2 runs (52 atoms): 14 s (18 k-points) and 29 s (72 k-points) on 16 vCPUs (Intel Xeon).", "r²SCAN single point with band energies, 2 runs (52 atoms, 18 k-points): 16 s (bands at 21 k-points) and 57 s (bands at 81 k-points) on 16 vCPUs (Intel Xeon).", "r²SCAN+SOC single point with band energies (52 atoms, 18 k-points, with a search for the band edges over many further k-points): 70 s on 16 vCPUs (Intel Xeon).", "Together these used 67 vCPU-minutes.", "Of these, the runs added for a study of the band edges with spin–orbit coupling (methods run: r²SCAN, r²SCAN+SOC) used 50 vCPU-minutes.", "A calculation may also rest on runs that weren't added for it."]}}